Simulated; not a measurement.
{"step": "Hf(NH2)CpCl3* → Hf(HCl)Cp(NH)Cl2*", "abbreviations": {"Cp": "cyclopentadienyl, C5H5"}, "face": "HfN(100)", "about": "Part of a network of reactions for the thermal atomic layer deposition of HfN on itself. The slab was cut from the crystal at rev-vdW-DF2's lattice (a = 4.529 Å), and is 6.9 Å thick, with its lowest 50% of atoms held and Hf and N outermost. In rev-vdW-DF2 it had the lowest surface energy of 6 endings with the film's own formula, of 6 low-index faces that aren't polar, each in its smallest cell. In rev-vdW-DF2's tests of this slab with Cl, CO and an adatom, a finer k-mesh than the energies' moved an energy of adsorption by up to 0.02 eV (1.1%), a wider cell (where the site was the same) by 0.01 eV (0.6%), and more held layers by 0.07 eV (3.0%), where the percentages are of those energies' mean size. Its low work function can bring the program's warning of density in the vacuum, but 7.5 Å more vacuum moved the energies of NH₃, NH₂ and Br by at most 0.001 eV (0.1% of their binding). Vibrations are taken on a rigid slab, so by the reduced mass the stretch of a bond to one of its N, other than H's, can be a quarter or more too low.", "method": "Plane-wave PAW DFT in our DFT code. rev-vdW-DF2 made the structures and vibrations, from starts that learned potentials proposed, and r²SCAN+rVV10, optB88-vdW and RPBE are single points on those structures. optB88-vdW is close kin to rev-vdW-DF2, so their agreement shows little, and RPBE has no dispersion, so it binds large fragments too weakly. A star marks what is adsorbed. Each fragment is alone in its cell on a clean face, where a film that grows is crowded and rough. Energies are electronic, with no zero-point energy unless they say so. The slab is Hf60N60, with its lowest 60 atoms held, in a cell of 1.54 nm² by 25 Å, with a dipole correction. Its k-mesh is 2×2 shifted for structures and 3×3 shifted for energies, which are extrapolated from a Gaussian smearing of 0.2 eV. Each energy had a search for lower electronic states. rev-vdW-DF2's also tested for a magnet, and the other methods have spin only where it found one. Wavenumbers are with the slab held still, so by the reduced mass the stretch of a bond to one of its atoms is too low, by up to about half where that atom is much the lighter. Reactants and products are each at their lowest found, and apart, from runs that aren't among those timed here. Atoms count as bonded within 1.22 times the sum of their covalent radii plus 0.1 Å, and hollows of different stacking aren't told apart.", "search": "The learned potential PET-MAD began 36 scans and 80 guesses with the bonds half made, and refined the lowest. DFT tried 1 of the lowest paths, and a lower one may exist. Moves between sites and conformers are taken to be faster than the step. One calculator jumped between all these structures, which is the likely cause of any warning on its trajectory's energy.", "known_errors": ["Against 15 barriers of small molecules on Ru, Rh, Ir and NiAl, derived from measurements (three are those of functionals that match molecular beams, one of them RPBE), the mean absolute error was 0.41 eV (46% of the mean size) in rev-vdW-DF2, 0.50 (55%) in r²SCAN+rVV10, 0.35 (39%) in optB88-vdW and 0.16 (18%) in RPBE. On average rev-vdW-DF2 put the 7 from the gas 0.56 eV (77%) too low, the 5 splittings on the surface 0.29 eV (31%) too low and the 3 recombinations 0.28 eV (22%) too high. In rev-vdW-DF2, 29 differences between them of over 0.2 eV (0.87 on average) were 58% off, and 86% had the right sign. So rev-vdW-DF2 missed our pass mark (0.2 eV and 25%, with differences under 50% off and 85% right in sign). RPBE met it. Trends between faces are barely tested. No measured case had a halogen, a precursor or a large ligand, or was on Mo or a silicide.", "In all 26 whole reactions that were checked against tabulated enthalpies (of metal halides, carbonyls and RuO₄), all four methods put the way from the gaseous precursor to the film too far uphill, by a mean 1.6 to 1.9 eV a molecule (47% to 57% of the mean size). Their spread doesn't show this error, and how it's shared among the steps is unknown.", "A random 162 steps were searched again on PET-MAD alone, about three times as hard and from another seed. In rev-vdW-DF2 its top was over 0.1 eV lower (about 14% of a typical barrier) in 24, and that much higher in 11. Only 10 of the lower ones were converged saddles that lead to the products, and those were at most 0.5 eV lower.", "As a test of the program alone, VASP made r²SCAN+rVV10 single points on the same structures for 1099 steps of smaller fragments without spin. Its barriers differed from our DFT code's by a mean 0.004 eV (0.6% of their mean size), and by at most 0.03."], "outcome": "On the lowest proposed path DFT couldn't converge this step's saddle, so the barrier is only an estimate, which may be too high or too low. The top is no stationary point: DFT relaxed it with its reacting coordinates held where PET-MAD's path was highest, and with springs on any other bond within the adsorbate that was about to part. ", "reaction_energy_eV": {"rev-vdW-DF2": 1.73, "r²SCAN+rVV10": 1.7, "optB88-vdW": 1.72, "RPBE": 2.14, "range": "0.44 eV, 24% of their mean size (0.03 eV without RPBE)", "signs": "agree"}, "in_rev-vdW-DF2": {"apart": {"Hf(NH2)CpCl3*": "Hf to 1 Hf; Cl to 1 Hf (×3); N to 1 Hf", "Hf(HCl)Cp(NH)Cl2*": "Hf to 4 Hf and 1 N; C to 1 Hf (×3); Cl to 1 Hf (×2); N to 1 Hf"}, "at_the_top": {"bonds_to_the_slab_Å": {"Hf1–Hf(s)": [3.5, 3.69], "Cl12–Hf(s)": [2.65], "Cl13–Hf(s)": [2.63], "Cl14–Hf(s)": [2.82], "N15–Hf(s)": [2.15]}, "own_bonds_Å": {"Hf1–C2": 2.5, "Hf1–C4": 2.53, "C2–C4": 1.42, "Hf1–C6": 2.53, "C4–C6": 1.42, "Hf1–C8": 2.5, "C6–C8": 1.42, "Hf1–C10": 2.48, "C2–C10": 1.42, "C8–C10": 1.42, "Hf1–Cl12": 2.6, "Hf1–Cl13": 2.47, "Hf1–Cl14": 3.02, "Hf1–N15": 1.98, "Cl14–H16": 1.28}, "bader_charge_e": -0.9, "bader_charges_e": {"Hf1": 2.17, "C2": -0.14, "C4": -0.13, "C6": -0.14, "C8": -0.16, "C10": -0.15, "Cl12": -0.73, "Cl13": -0.7, "Cl14": -0.39, "N15": -1.42}, "work_function_eV": {"clean": 2.87, "with_it": 2.77}, "d_band_centre_of_the_bonded_atoms_when_clean_eV": 1.44, "largest_move_of_a_slab_atom_Å": 0.22, "wavenumbers_cm-1": "556i 502i 41 43 57 65 72 81 89 97 109 118 165 204 215 220 229 258 269 276 290 463 514 601 602 645 726 795 800 813 835 835 883 904 1009 1012 1058 1060 1127 1251 1365 1368 1430 1432 2643 3133 3139 3151 3152 3164 3405"}}, "doubts": ["Some of these results are doubtful; see the notes after them."], "notes_on_the_results": {"doubts": ["Hf(HCl)Cp(NH)Cl2* has a ring that lies on the slab, and holds its Hf by only one carbon, so it's well on the way to splitting."]}, "run_times": ["a search for a fragment's poses with the learned potential PET-MAD (137 atoms): 967 s on 16 vCPUs (AMD EPYC).", "a search for a step's saddles with the learned potential PET-MAD (137 atoms): 2,272 s on 16 vCPUs (AMD EPYC).", "rev-vdW-DF2 search for a saddle and its ends in our DFT code, with the learned potential PET-MAD choosing the steps (137 atoms): 1,786 s on 16 vCPUs (Intel Xeon).", "rev-vdW-DF2 relaxation of a slab in our DFT code (120 atoms): 125 s on 16 vCPUs (AMD EPYC).", "a run of our DFT code that needed more memory, 2 runs (120 to 137 atoms): 265 to 1,107 s each on 16 vCPUs (AMD EPYC, Intel Xeon).", "rev-vdW-DF2 single point on a slab in our DFT code, with a search for lower electronic states, 2 runs (120 to 137 atoms): 570 to 928 s each on 32 vCPUs (AMD EPYC).", "r²SCAN+rVV10 single point on a slab in our DFT code, with a search for lower electronic states, 2 runs (120 to 137 atoms): 732 to 899 s each on 16 vCPUs (Intel Xeon).", "optB88-vdW single point on a slab in our DFT code, with a search for lower electronic states, 2 runs (120 to 137 atoms): 219 to 237 s each on 16 vCPUs (AMD EPYC).", "RPBE single point on a slab in our DFT code, with a search for lower electronic states, 2 runs (120 to 137 atoms): 162 to 233 s each on 16 vCPUs (AMD EPYC).", "rev-vdW-DF2 single point on a slab in our DFT code, with a search for lower electronic states (120 atoms): 70 s on 16 vCPUs (AMD EPYC).", "rev-vdW-DF2 force constants of an adsorbate by finite differences in our DFT code, 3 runs (137 atoms): 3,814 to 6,642 s each on 16 vCPUs (Intel Xeon)."]}